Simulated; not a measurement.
{"formula": "Cs2CaYbP2", "space_group": "P-4m2", "property": "relaxed structure and formation energy", "method": {"name": "r²SCAN+rVV10", "program": "dft", "known_error": "On compounds with a large volume per atom in our tests, it missed measured formation enthalpies by 0.06 eV per atom and volumes by 1.7% on average. Its competing phases and elements may have used any of our builds. Put on one zero, their energies agreed within 0.13 meV per atom in nine of ten, but about one magnetic run in fifty ended in another state."}, "notes": ["A learned potential took the relaxation's first steps, and DFT finished it. No distortion of lower symmetry was looked for, except any that an order of spins or orbitals brings, so the crystal may be unstable against one.", "The values with spin–orbit coupling rest on a further run, with no atom moved. All the others leave it out.", "The hull is built from a list of measured and predicted phases of these elements, in the same method. Most of those were relaxed by a learned potential and then loosely by DFT, which in a few left the potential's cell as it was.", "The formation energy is relative to bcc Cs, fcc Ca, fcc Yb and black P (measured enthalpies usually start from red P or else from white P, which lies higher).", "Our list of phases has no other structure of this formula, so none was compared.", "r²SCAN binds trivalent Yb too weakly, by about 0.6 eV for each Yb atom beyond its usual error, and divalent YbCl₂ by 0.4, in our tests against measurement."], "caution": "Some of these results are doubtful; see the notes after them.", "values": {"formation_energy_eV_per_atom": -1.0, "energy_above_hull_meV_per_atom": 17, "cohesive_energy_eV_per_atom": 3.18, "band_gap_eV": 0.0, "states_at_fermi_level_per_eV_per_atom": null, "unenhanced_sommerfeld_coefficient_mJ_per_K2_per_mol_of_atoms": null, "density_g_per_cm3": 4.45, "volume_Å3_per_atom": 33.67, "magnetic_order": "none", "formation_energy_with_spin_orbit_eV_per_atom": -0.993, "band_gap_with_spin_orbit_eV": 0.0, "states_at_fermi_level_with_spin_orbit_per_eV_per_atom": null, "dimensions_of_bonding": 3, "is_polar": false, "nearest_neighbours_Å": {"Ca–P": 2.86, "Yb–P": 2.86, "Cs–P": 3.62}, "neighbours": {"Cs": "5 P (1 at 3.62 and 4 at 3.91 Å), 2 Ca at 3.93 Å and 2 Yb at 3.93 Å [1 more P at 4.40 Å]", "Ca": "4 P at 2.86 Å [CaP₄ tetrahedron, angles 103 to 123°]", "Yb": "4 P at 2.86 Å [YbP₄ tetrahedron, angles 103 to 123°]", "P": "2 Ca at 2.86 Å, 2 Yb at 2.86 Å and 5 Cs (1 at 3.62 and 4 at 3.91 Å)"}, "shortest_distances_of_other_pairs_Å": {"Ca–Yb": 3.55}, "lowest_mixture_of_other_formulas": [{"formula": "CsCaP", "space_group": "P4/nmm", "share_of_atoms": 0.5, "formation_energy_eV_per_atom": -1.009, "structure_is_from": "OQMD"}, {"formula": "Yb4P3", "space_group": "I-43d", "share_of_atoms": 0.292, "formation_energy_eV_per_atom": -1.558, "structure_is_by_analogy": true}, {"formula": "Cs3P", "space_group": "P6_3cm", "share_of_atoms": 0.167, "formation_energy_eV_per_atom": -0.35, "structure_is_by_analogy": true}, {"formula": "Cs", "share_of_atoms": 0.042}], "energy_above_that_mixture_meV_per_atom": 17}, "structure": {"cell": {"a": 5.018, "c": 8.023}, "sites": [["Cs", "2g", 0, 0.5, 0.3772], ["Ca", "1a", 0, 0, 0], ["Yb", "1b", 0.5, 0.5, 0], ["P", "2g", 0, 0.5, 0.8286]], "relaxed_in": "r²SCAN+rVV10", "before_relaxation": {"source": "a calculated one from the Open Quantum Materials Database", "space_group": "P-4m2", "cell": {"a": 5.084, "c": 8.093}, "sites": [["Cs", "2g", 0, 0.5, 0.3698], ["Ca", "1a", 0, 0, 0], ["Yb", "1b", 0.5, 0.5, 0], ["P", "2g", 0, 0.5, 0.8269]]}}, "notes_on_the_results": {"notes": ["Through its 4 P, Ca shares edges with 4 Yb, and corners with 4 Ca (Ca–P–Ca 123°). Through its 4 P, Yb shares edges with 4 Ca, and corners with 4 Yb (Yb–P–Yb 123°). That count leaves out Cs.", "No moments survive from a start with parallel spins.", "It has no gap, as the valence and conduction bands overlap, by at least 0.03 eV. r²SCAN puts ytterbium's filled 4f states too high, which often closes a gap. In that functional the crystal's electrons nearly fill whole bands, so the real one may well be a semiconductor.", "No value is given for the states at the Fermi level or the Sommerfeld coefficient, since the states vary too steeply with energy there for an average to describe them."]}, "run_times": {"relaxation_and_ground_state": ["The learned potential PET-MAD, first guess at the structure, which DFT may not use (6 atoms): 12 s on 4 vCPUs (Intel Xeon).", "r²SCAN+rVV10 single point, 3 runs (6 atoms): from 9 s (150 k-points, light settings) to 20 s (432 k-points) on 4 vCPUs, summing to 40 s.", "r²SCAN+rVV10 relaxation (6 atoms, 192 k-points, 7 steps): 42 s on 4 vCPUs (Intel Xeon).", "r²SCAN+rVV10 single point (6 atoms, 150 k-points, spin-polarised, light settings): 22 s on 4 vCPUs (Intel Xeon).", "r²SCAN+rVV10 single point with band energies (6 atoms, 216 k-points, bands at 121 k-points): 10 s on 16 vCPUs (AMD EPYC).", "r²SCAN+rVV10 single point with density of states (6 atoms, 108 k-points, 864-point k-mesh for the density of states): 23 s on 4 vCPUs (Intel Xeon).", "r²SCAN+rVV10+SOC single point with density of states (6 atoms, 108 k-points, 864-point k-mesh for the density of states): 17 s on 16 vCPUs (AMD EPYC).", "Together these used 16 vCPU-minutes."]}}